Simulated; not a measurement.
{"formula": "Cs2Mg(H2P2O7)2·2H2O", "space_group": "P-1", "property": "Bader charges", "method": {"name": "r²SCAN, with Bader's analysis of the density", "program": "our DFT code", "known_error": "In our tests on over 100 crystals, our DFT code's and VASP's mean charges of an element differed by 0.01 e in the median, and by about 0.3 e at most, in perchlorates, where our DFT code's match a calculation with all the electrons."}, "notes": ["Sites are numbered by element in the order of the structure's list, and are given only where an element's atoms differ by 0.05 e or more.", "A Bader charge is not an oxidation state: in a salt it's usually smaller, and in an alloy it also counts how the atoms share the space.", "Our own script averages the atoms' charges, and gives any maximum of the density on a bond between two like atoms of a non-metal or metalloid to those atoms.", "The remaining notes are on the crystal's structure and ground state.", "The gap in r²SCAN is typically 20 to 30% too narrow, by our tests."], "values": {"mean_charges_e": {"Cs": 0.92, "Mg": 1.79, "H": 0.66, "P": 3.87, "O": -1.52}, "charges_of_unlike_sites_e": {"O1": -1.31, "O2": -1.61, "O3": -1.6, "O4": -1.54, "O5": -1.49, "O6": -1.54, "O7": -1.59, "O8": -1.49}, "mean_basin_volumes_Å3": {"Cs": 35.9, "Mg": 4.7, "H": 1.5, "P": 2.9, "O": 17.5}}, "structure": {"cell": {"a": 7.057, "b": 7.459, "c": 7.98, "alpha": 83.64, "beta": 68.87, "gamma": 87.53}, "sites": [["Cs", "2i", 0.4099, 0.795, 0.2207], ["Mg", "1a", 0, 0, 0], ["H", "2i", 0.1164, 0.1952, 0.6553], ["H", "2i", 0.1271, 0.3226, 0.7971], ["H", "2i", 0.2224, 0.471, 0.0489], ["H", "2i", 0.3995, 0.2498, 0.4041], ["P", "2i", 0.1277, 0.2457, 0.2612], ["P", "2i", 0.2732, 0.6958, 0.7532], ["O", "2i", 0.0797, 0.2054, 0.784], ["O", "2i", 0.1136, 0.7233, 0.6482], ["O", "2i", 0.1665, 0.1219, 0.1162], ["O", "2i", 0.1977, 0.1819, 0.4144], ["O", "2i", 0.2228, 0.4356, 0.1764], ["O", "2i", 0.2374, 0.5095, 0.854], ["O", "2i", 0.2557, 0.8487, 0.8651], ["O", "2i", 0.473, 0.7031, 0.5839]], "relaxed_in": "r²SCAN", "starting_structure": "a measured one from the Crystallography Open Database"}, "ground_state": {"method": "r²SCAN", "program": "our DFT code", "energy_above_hull_meV_per_atom": 0, "magnetic_order": "none"}, "notes_on_the_results": {"notes": ["The basins leave out 2% of the cell, where the density is under 0.001 electrons per bohr³."]}, "run_times": {"this_property": ["Our DFT code, r²SCAN single point with Bader charges (31 atoms, 120 k-points): 25 s on 16 vCPUs (AMD EPYC)."]}}